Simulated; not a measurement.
{"formula": "PmHICl", "space_group": "R3m", "property": "relaxed structure and formation energy", "method": {"name": "r²SCAN+rVV10", "program": "our DFT code", "known_error": "On layered crystals in our tests, it missed measured formation enthalpies by 0.08 eV per atom and volumes by 1.9% on average. Its competing phases and elements may have used any of our builds. Put on one zero, their energies agreed within 0.13 meV per atom in nine of ten, but about one magnetic run in fifty ended in another state."}, "notes": ["A learned potential took the relaxation's first steps, and DFT finished it. No distortion of lower symmetry was looked for, except any that an order of spins or orbitals brings, so the crystal may be unstable against one.", "The values with spin–orbit coupling rest on a further run, with no atom moved. All the others leave it out. In our tests on six compounds, our DFT code and VASP differed by 0.01 eV per atom on average in the coupling's effect on the formation energy.", "The hull is built from a list of measured and predicted phases of these elements, in the same method. Most of those were relaxed by a learned potential and then loosely by DFT, which in a few left the potential's cell as it was.", "The density takes Pm's mass number as 145.", "The formation energy leaves out zero-point energy, which matters with so much hydrogen.", "Our list of phases has no other structure of this formula, so none was compared.", "Pm is calculated as trivalent, with its 4f electrons held in the core, so their moment and levels are left out. Its PAW file is pslibrary's, regenerated with an added f projector that was set by agreement with VASP.", "Holding 4f in the core leaves false steps in formation energy from one lanthanide to the next. The energy above the hull mostly cancels these steps. A frozen 4f shell overstates the lanthanides' contraction. In our r²SCAN tests against measured cells, insulators' volumes were typically 2% too large with Pr or Nd and 1 to 2% too small with Dy to Tm, against 0.5% too large with Y, La or Lu.", "Promethium has no stable isotope, so this crystal is radioactive.", "The gap in r²SCAN+rVV10 is usually too narrow, but the 4f levels that are left out, above all Pr's and Tb's, can really lie inside a wide gap, and make the real one narrower still.", "With spin–orbit coupling a gap in r²SCAN+rVV10 is usually too narrow, so it needn't be nearer the real one than the gap without.", "Its values with spin–orbit coupling are our DFT code's without it, plus the changes that VASP finds in r²SCAN, since our DFT code can't add it with our PAW files that hold 4f electrons in the core."], "structure": {"cell": {"a": 3.983, "c": 21.353}, "sites": [["Pm", "3a", 0, 0, 0], ["H", "3a", 0, 0, 0.3357], ["I", "3a", 0, 0, 0.7695], ["Cl", "3a", 0, 0, 0.5865]], "relaxed_in": "r²SCAN+rVV10", "before_relaxation": {"source": "a calculated one from the Alexandria database", "space_group": "R3m", "cell": {"a": 4.009, "c": 23.077}, "sites": [["Pm", "3a", 0, 0, 0], ["H", "3a", 0, 0, 0.336], ["I", "3a", 0, 0, 0.762], ["Cl", "3a", 0, 0, 0.5924]]}}, "values": {"formation_energy_eV_per_atom": -1.767, "energy_above_hull_meV_per_atom": 9, "band_gap_eV": 3.79, "gap_is_direct": false, "least_direct_gap_eV": 3.89, "density_g_per_cm3": 5.23, "volume_Å3_per_atom": 24.45, "magnetic_order_without_4f_moments": "none", "formation_energy_with_spin_orbit_eV_per_atom": -1.757, "band_gap_with_spin_orbit_eV": 3.51, "least_direct_gap_with_spin_orbit_eV": 3.6, "dimensions_of_bonding": 2, "is_polar": true, "nearest_neighbours_Å": {"Pm–H": 2.3, "Pm–Cl": 2.87, "H–I": 3.14}, "neighbours": {"Pm": "3 H at 2.30 Å, 3 Cl at 2.87 Å and 3 I at 3.18 Å", "H": "3 Pm at 2.30 Å", "I": "3 H at 3.14 Å and 3 Pm at 3.18 Å", "Cl": "3 Pm at 2.87 Å"}, "shortest_distances_of_other_pairs_Å": {"Pm–Pm": 3.98}, "lowest_mixture_of_other_formulas": [{"formula": "PmHCl2", "space_group": "R3m", "share_of_atoms": 0.5, "formation_energy_eV_per_atom": -2.112, "structure_is_from": "Alexandria"}, {"formula": "PmHI2", "space_group": "R3m", "share_of_atoms": 0.5, "formation_energy_eV_per_atom": -1.441, "structure_is_from": "Alexandria"}], "energy_above_that_mixture_meV_per_atom": 9}, "notes_on_the_results": {"notes": ["Through its 3 H, 3 I and 3 Cl, Pm shares faces with 6 Pm.", "The strongest bonds, judged by their lengths, form layers, and the shortest contact between those is I–Cl at 3.95 Å.", "The formation energy is relative to double hcp Pm, H₂ molecules, solid I₂ and Cl₂ molecules.", "No moments survive from a start with parallel spins.", "The band gap is indirect, from a point near k = (0.01, 0.06, 1.47) to a point near k = (0.1, 0.1, 0). The least direct gap lies at a point near k = (0.03, 0.02, 1.47). Here k is in the reciprocal axes of the conventional cell.", "In VASP's r²SCAN, the gap with spin–orbit coupling is 3.53 eV, against 3.81 eV without it. Its band edges weren't searched for again with spin–orbit coupling, so its gap with that may be too wide."]}, "run_times": {"relaxation_and_ground_state": ["The learned potential PET-OMat, first guess at the structure, which DFT may not use (4 atoms): 12 s on 4 vCPUs (AMD EPYC).", "Our DFT code, r²SCAN+rVV10 single point (4 atoms, 100 k-points, spin-polarised): 6 s on 4 vCPUs (Intel Xeon).", "Our DFT code, r²SCAN+rVV10 relaxation, 3 runs (4 atoms): from 6 s (108 k-points, 4 steps) to 19 s (100 k-points, 7 steps) on 4 vCPUs (Intel Xeon), summing to 42 s.", "Our DFT code, r²SCAN+rVV10 single point with band energies, 5 runs (4 atoms, 108 k-points): from 7 s (bands at 24 k-points) to 10 s (bands at 19 k-points) on 4 vCPUs (Intel Xeon), summing to 43 s."]}}